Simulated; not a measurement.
{"formula": "PrRhZn", "space_group": "Pnma", "property": "electric field gradients and quadrupole couplings", "method": {"name": "r²SCAN", "program": "our DFT code", "known_error": "In our tests on 74 crystals, 83 quadrupole couplings of various elements lay typically 10% from the measured ones, and within 25% four times in five, though small ones can be far off."}, "notes": ["The gradients are for atoms at rest. Vzz is the tensor's principal value of largest size. A coupling is the size of eQVzz/h, for the isotope's tabulated quadrupole moment Q (Stone, IAEA, INDC(NDS)-0833, 2021). A site's number counts its element's sites in the structure's order.", "In our tests on five metals of lanthanides with 4f in the core, each relaxed in both codes, our DFT code's and VASP's gradients at atoms other than the lanthanide and Pt differed by up to a quarter, and small ones and their asymmetries by more.", "Any hyperfine field from the 4f moments of Pr is left out.", "The remaining notes are on the crystal's structure and ground state.", "Pr is calculated as trivalent, with its 4f electrons held in the core, so their moment and levels are left out. Its PAW file is pslibrary's, regenerated with an added f projector that was set by agreement with VASP."], "caution": "Some of these results are doubtful; see the notes after them.", "structure": {"cell": {"a": 7.299, "b": 4.036, "c": 16.478}, "sites": [["Pr", "4c", 0.0447, 0.25, 0.2174], ["Pr", "4c", 0.1684, 0.25, 0.4401], ["Rh", "4c", 0.2386, 0.25, 0.0659], ["Rh", "4c", 0.2498, 0.25, 0.8148], ["Zn", "4c", 0.1286, 0.25, 0.6488], ["Zn", "4c", 0.4988, 0.25, 0.56]], "relaxed_in": "r²SCAN", "starting_structure": "a calculated one from the Materials Project"}, "values": {"sites": {"Pr1": {"Vzz_1e21_V_per_m2": null}, "Pr2": {"Vzz_1e21_V_per_m2": null}, "Rh1": {"Vzz_1e21_V_per_m2": 10.4, "asymmetry": 0.66}, "Rh2": {"Vzz_1e21_V_per_m2": 8.46, "asymmetry": 0.43}, "Zn1": {"Vzz_1e21_V_per_m2": 2.93, "asymmetry": 0.37, "Vzz_axis": "at 87° to its shortest bond (to Rh)", "isotope": "67Zn", "quadrupole_coupling_size_MHz": 8.63, "highest_NQR_line_MHz": 2.52}, "Zn2": {"Vzz_1e21_V_per_m2": -1.57, "asymmetry": 0.38, "Vzz_axis": "at 51° to its shortest bond (to Rh)", "isotope": "67Zn", "quadrupole_coupling_size_MHz": 4.63, "highest_NQR_line_MHz": 1.35}}}, "ground_state": {"method": "r²SCAN", "program": "our DFT code", "energy_above_hull_meV_per_atom": 0, "magnetic_order_without_4f_moments": "none"}, "notes_on_the_results": {"notes": ["In 10²¹ V/m², Vzz comes out as −5.16 (asymmetry 0.45) at Pr1 and +6.28 (asymmetry 0.93) at Pr2. That isn't given as a value, since the 4f electrons are frozen as a round shell, which leaves out their own gradient.", "At Rh1 and Rh2, a coarser mesh of k-points may change the gradient by up to a quarter, or by 0.04 × 10²¹ V/m² where it is small.", "Where the asymmetry is near 1, Vzz's sign and axis say little."]}, "run_times": {"this_property": ["Our DFT code, r²SCAN single point with electric field gradients, 2 runs (24 atoms): 37 s (180 k-points) and 53 s (396 k-points) on 16 vCPUs (AMD EPYC)."]}}